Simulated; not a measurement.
{"formula": "W2As3", "space_group": "P2_1/m", "property": "electric field gradients and quadrupole couplings", "method": {"name": "r²SCAN", "program": "dft", "known_error": "In our tests on 74 crystals, 83 quadrupole couplings of various elements lay typically 10% from the measured ones, and within 25% four times in five, though small ones can be far off."}, "notes": ["The gradients are for atoms at rest. Vzz is the tensor's principal value of largest size. A coupling is the size of eQVzz/h, for the isotope's tabulated quadrupole moment Q (Stone, IAEA, INDC(NDS)-0833, 2021). A site's number counts its element's sites in the structure's order.", "Spin–orbit coupling is left out, which can move the gradients at and beside W. In our tests it moved some heavy elements' by next to nothing, and Bi's in Bi₂Se₃ by over half.", "We haven't compared a gradient at W1 and W2 with measurement, so the known error doesn't cover it."], "caution": "Some of these results are doubtful; see the notes after them.", "values": {"sites": {"W1": {"Vzz_1e21_V_per_m2": -14.0, "asymmetry": 0.99}, "W2": {"Vzz_1e21_V_per_m2": -14.3, "asymmetry": 0.52}, "As1": {"Vzz_1e21_V_per_m2": -8.92, "asymmetry": 0.34, "Vzz_axis": "at 55° to its shortest bond (to W)", "isotope": "75As", "quadrupole_coupling_size_MHz": 67.1, "highest_NQR_line_MHz": 34.2}, "As2": {"Vzz_1e21_V_per_m2": -9.15, "asymmetry": 0.1, "Vzz_axis": "at 14° to its shortest bond (to W)", "isotope": "75As", "quadrupole_coupling_size_MHz": 68.8, "highest_NQR_line_MHz": 34.5}, "As3": {"Vzz_1e21_V_per_m2": -15.5, "asymmetry": 0.58, "Vzz_axis": "at 42° to its shortest bond (to W)", "isotope": "75As", "quadrupole_coupling_size_MHz": 116, "highest_NQR_line_MHz": 61.3}}}, "structure": {"cell": {"a": 6.306, "b": 3.309, "c": 9.047, "beta": 106.72}, "sites": [["W", "2e", 0.0422, 0.25, 0.1393], ["W", "2e", 0.3116, 0.25, 0.4909], ["As", "2e", 0.273, 0.25, 0.9498], ["As", "2e", 0.6504, 0.25, 0.7196], ["As", "2e", 0.8774, 0.25, 0.37]], "relaxed_in": "r²SCAN", "starting_structure": "a calculated one from the Alexandria database"}, "ground_state": {"method": "r²SCAN", "program": "dft", "energy_above_hull_meV_per_atom": 63, "magnetic_order": "none"}, "notes_on_the_results": {"notes": ["By Löwdin's projections, As1's p orbital along the axis of Vzz holds 1.21 electrons, and the two across it 1.07 each on average; As2's p orbital along the axis of Vzz holds 1.25 electrons, and the two across it 1.14 each on average; As3's p orbital along the axis of Vzz holds 1.29 electrons, and the two across it 1.07 each on average. These counts move charge from anions to cations, so they compare only between sites with like neighbours, and to about 0.03 electron. In our tests such counts followed large changes of a gradient, but not always those of about 10%.", "At W1 and W2, a coarser mesh of k-points may change the gradient by up to a quarter, or by 0.04 × 10²¹ V/m² where it is small.", "Where the asymmetry is near 1, Vzz's sign and axis say little.", "The remaining notes are on the crystal's structure and ground state.", "The crystal lies 63 meV per atom above another structure of this formula, one from the Materials Project in space group C2/m."]}, "run_times": {"this_property": ["r²SCAN single point with electric field gradients, 2 runs (10 atoms): 18 s (1,056 k-points) and 22 s (2,210 k-points) on 16 vCPUs (AMD EPYC).", "r²SCAN single point (10 atoms, 480 k-points): 17 s on 16 vCPUs (Intel Xeon).", "Together these used 15 vCPU-minutes."]}}